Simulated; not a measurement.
{"material": "amorphous Fe₅₅Co₃₄Ta₁₁", "nominal_atomic_percent": {"Co": 34.0, "Fe": 55.0, "Ta": 11.0}, "how_its_cells_were_made": "The learned potential PET-OMat-S 1.0 cooled 4 melts of about 100 atoms (starting temperature 1700 to 1900 K) at 14 to 130 K/ps, with its pressure corrected to DFT's, to 45% of their starting temperature, and then to 300 K in a few ps. VASP, in r²SCAN at one k-point, with collinear spin from a ferromagnetic start, then relaxed each glass's atoms and volume at 0 K. So fast a quench leaves more disorder than a real glass has, and the composition may really crystallise or unmix.", "cell": "Number 4 of 4. One cell's values scatter about the glass's.", "atoms_in_the_cell": {"Co": 35, "Fe": 56, "Ta": 11}, "structure": {"method": "A learned potential's quench, relaxed in r²SCAN by VASP.", "cubic_cell_side_angstrom": 10.784, "positions_angstrom": {"Co": [[0.01, 2.27, 5.42], [1.65, 2.55, 3.68], [0.72, 1.72, 7.58], [6.5, 3.85, 0.41], [1.18, 8.58, 4.6], [8.4, 9.28, 7.21], [8.0, 5.76, 10.28], [2.65, 10.33, 3.8], [8.31, 4.03, 2.95], [5.99, 9.65, 7.67], [5.14, 9.51, 3.77], [1.84, 5.01, 3.38], [4.02, 5.03, 8.78], [4.52, 0.06, 5.56], [5.27, 6.38, 10.49], [7.53, 7.95, 0.27], [3.38, 3.09, 2.17], [8.74, 5.05, 8.18], [9.73, 7.02, 0.95], [0.06, 4.39, 7.26], [5.45, 2.29, 5.23], [1.72, 4.13, 1.07], [7.22, 8.65, 3.3], [8.9, 3.83, 0.48], [10.31, 4.99, 1.98], [2.09, 7.91, 6.83], [3.0, 1.79, 0.09], [10.62, 8.7, 6.82], [9.04, 1.12, 10.32], [6.55, 4.5, 4.6], [7.65, 0.83, 7.73], [2.84, 1.71, 5.58], [8.6, 0.09, 3.47], [3.64, 3.04, 7.17], [7.13, 7.41, 8.47]], "Fe": [[3.66, 9.65, 7.87], [0.24, 0.02, 3.82], [0.11, 2.63, 0.67], [0.81, 0.75, 10.11], [10.56, 4.41, 4.26], [2.88, 6.38, 4.96], [6.94, 5.89, 6.46], [9.39, 7.66, 9.18], [7.77, 3.17, 9.23], [9.92, 0.01, 8.38], [8.85, 4.48, 5.81], [2.64, 9.9, 10.31], [6.8, 1.22, 9.93], [7.71, 9.72, 9.4], [2.82, 1.07, 8.45], [6.99, 10.6, 5.47], [6.27, 0.72, 3.25], [5.25, 1.14, 7.45], [10.68, 5.26, 10.25], [3.31, 7.83, 0.62], [5.49, 8.06, 1.76], [1.83, 3.94, 5.71], [2.48, 5.6, 7.28], [6.73, 3.3, 6.97], [0.44, 6.34, 5.68], [9.36, 8.82, 2.38], [9.56, 0.28, 5.91], [1.72, 1.01, 1.88], [6.83, 8.23, 5.81], [10.2, 2.9, 9.19], [0.16, 6.99, 3.34], [1.15, 9.44, 8.6], [3.14, 7.98, 3.07], [4.81, 4.81, 6.37], [9.27, 8.86, 4.88], [10.0, 0.4, 1.55], [5.29, 8.72, 9.95], [9.83, 9.47, 10.69], [9.13, 2.49, 7.17], [5.82, 3.29, 2.77], [4.97, 2.74, 9.22], [4.02, 1.38, 3.47], [9.06, 6.94, 6.76], [3.92, 3.92, 4.34], [7.87, 2.01, 1.7], [6.26, 5.05, 8.72], [3.74, 8.66, 5.44], [1.43, 6.47, 1.51], [10.15, 2.34, 2.96], [4.74, 0.25, 9.81], [4.19, 4.03, 0.17], [0.9, 7.77, 10.34], [5.31, 1.72, 1.03], [0.56, 6.58, 8.26], [2.49, 5.78, 10.32], [3.01, 7.63, 9.04]], "Ta": [[4.02, 5.67, 2.06], [1.13, 9.18, 1.74], [7.0, 5.95, 1.88], [1.56, 10.5, 6.2], [7.99, 2.25, 4.68], [1.96, 3.49, 9.17], [7.18, 10.28, 1.14], [8.54, 6.47, 4.17], [4.82, 7.2, 7.36], [4.07, 10.21, 1.57], [5.44, 6.72, 4.26]]}}, "density": {"method": "The volume that VASP's r²SCAN gave after the learned potential's quench.", "known_error": "Against 31 measured amorphous metals it was 3% high on average, and its root-mean-square error in a change was 9%.", "g_per_cm3": 9.51}}